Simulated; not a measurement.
{"series": "elimination from an adsorbed fragment, as the reaction changes (crystal: Si; face: (001)-2×1 with rebonded SB steps; cover of the other sites: H; site: two neighbouring rebonded atoms at a step's foot)", "what_changes": "the reaction", "about": "These values are gathered from the members' own records, and the series may have further members that aren't given here. A pair of members is compared in the methods that have both. The methods disagree on it if two put it in opposite orders, each by more than any stated margin, and it's otherwise too close to tell if one is within that margin. Signs are counted likewise. A percentage is null where the mean size is within the margin. Agreement between methods doesn't show that they're right.", "quantities": [{"quantity": "the barrier from the lowest earlier minimum on the surface to the saddle, in eV", "methods_and_checks": [{"for": ["AsH₂* + H* → AsH* + H₂(g), at two neighbouring rebonded atoms at a step's foot (Si–AsH₂ and Si–H)", "PH₂* + H* → PH* + H₂(g), at two neighbouring rebonded atoms at a step's foot (Si–PH₂ and Si–H)", "SiCl₃* + H* → SiCl₂* + HCl(g), at two neighbouring rebonded atoms at a step's foot (Si–SiCl₃ and Si–H)"], "about": "Plane-wave PAW DFT on slabs in the DFT code, with no zero-point terms. A learned potential proposed the structures, r²SCAN+rVV10 converged them, and any other method is a single point on those. This sort of step hasn't been checked against measurements. Where 17 of our saddles' energies from the gas were set against experiments, mostly for small molecules on silicon and metals, r²SCAN+rVV10 was off by 0.38 eV on average (70% of their mean size), and too low in 16. On the same structures the error was 0.30 eV (55%) in rev-vdW-DF2, 0.28 eV (51%) in RPBE. RPBE has no dispersion term, so can put a state that dispersion binds, as it does a large adsorbed molecule, far too high. The methods' agreement is therefore also counted without it."}, {"for": ["BH₂* + H* → BH* + H₂(g), at two neighbouring rebonded atoms at a step's foot (Si–BH₂ and Si–H)", "GeH₃* + H* → GeH₂* + H₂(g), at two neighbouring rebonded atoms at a step's foot (Si–GeH₃ and Si–H)", "SiH₂CH₃* + H* → SiH₂* + CH₄(g), at two neighbouring rebonded atoms at a step's foot (Si–SiH₂CH₃ and Si–H)", "SiH₂Cl* + H* → SiH₂* + HCl(g), at two neighbouring rebonded atoms at a step's foot (Si–SiH₂Cl and Si–H)", "SiH₃* + H* → SiH₂* + H₂(g), at two neighbouring rebonded atoms at a step's foot (Si–SiH₃ and Si–H)", "Si₂H₅* + H* → SiH₂* + SiH₄(g), at two neighbouring rebonded atoms at a step's foot (Si–Si₂H₅ and Si–H)"], "about": "Plane-wave PAW DFT on slabs in the DFT code, with no zero-point terms. A learned potential proposed the structures, r²SCAN+rVV10 converged them, and any other method is a single point on those. This sort of step hasn't been checked against measurements. Where 17 of our saddles' energies from the gas were set against experiments, mostly for small molecules on silicon and metals, r²SCAN+rVV10 was off by 0.38 eV on average (70% of their mean size), and too low in 16. On the same structures the error was 0.30 eV (55%) in rev-vdW-DF2, 0.28 eV (51%) in RPBE. RPBE has no dispersion term, so can put a state that dispersion binds, as it does a large adsorbed molecule, far too high. The methods' agreement is therefore also counted without it. A value “on a cluster” is a hybrid's on the slab, corrected to the named method on a cluster that is cut from it, and so isn't independent of that hybrid's."}], "members": [{"member": "AsH₂* + H* → AsH* + H₂(g), at two neighbouring rebonded atoms at a step's foot (Si–AsH₂ and Si–H)", "note": "Its own record lists a doubt.", "r²SCAN+rVV10": 2.09, "HSE06-D3(BJ)": 2.13, "rev-vdW-DF2": 1.98, "RPBE": 1.97}, {"member": "BH₂* + H* → BH* + H₂(g), at two neighbouring rebonded atoms at a step's foot (Si–BH₂ and Si–H)", "note": "No saddle was found, and the barrier is unknown."}, {"member": "GeH₃* + H* → GeH₂* + H₂(g), at two neighbouring rebonded atoms at a step's foot (Si–GeH₃ and Si–H)", "r²SCAN+rVV10": 2.75, "CCSD(T) on a cluster": 3.07, "HSE06-D3(BJ)": 2.77, "rev-vdW-DF2": 2.56, "RPBE": 2.64, "ωB97M-V on a cluster": 3.04}, {"member": "PH₂* + H* → PH* + H₂(g), at two neighbouring rebonded atoms at a step's foot (Si–PH₂ and Si–H)", "note": "Its own record lists a doubt. Its saddle is very loose, or another motion's.", "r²SCAN+rVV10": 2.39, "HSE06-D3(BJ)": 2.43, "rev-vdW-DF2": 2.31, "RPBE": 2.28}, {"member": "SiCl₃* + H* → SiCl₂* + HCl(g), at two neighbouring rebonded atoms at a step's foot (Si–SiCl₃ and Si–H)", "note": "No path was found."}, {"member": "SiH₂CH₃* + H* → SiH₂* + CH₄(g), at two neighbouring rebonded atoms at a step's foot (Si–SiH₂CH₃ and Si–H)", "note": "Its own record lists a doubt.", "r²SCAN+rVV10": 2.95, "HSE06-D3(BJ)": 2.89, "rev-vdW-DF2": 2.76, "RPBE": 2.9, "ωB97M-V on a cluster": 3.12}, {"member": "SiH₂Cl* + H* → SiH₂* + HCl(g), at two neighbouring rebonded atoms at a step's foot (Si–SiH₂Cl and Si–H)", "r²SCAN+rVV10": 2.84, "CCSD(T) on a cluster": 3.15, "HSE06-D3(BJ)": 2.86, "rev-vdW-DF2": 2.62, "RPBE": 2.97, "ωB97M-V": 3.12}, {"member": "SiH₃* + H* → SiH₂* + H₂(g), at two neighbouring rebonded atoms at a step's foot (Si–SiH₃ and Si–H)", "r²SCAN+rVV10": 3.01, "CCSD(T) on a cluster": 3.39, "HSE06-D3(BJ)": 3.03, "rev-vdW-DF2": 2.87, "RPBE": 2.92, "ωB97M-V on a cluster": 3.36}, {"member": "Si₂H₅* + H* → SiH₂* + SiH₄(g), at two neighbouring rebonded atoms at a step's foot (Si–Si₂H₅ and Si–H)", "r²SCAN+rVV10": 2.6, "CCSD(T) on a cluster": 2.91, "HSE06-D3(BJ)": 2.58, "rev-vdW-DF2": 2.49, "RPBE": 2.61, "ωB97M-V on a cluster": 2.82}], "agreement": {"margin": 0.03, "all methods but RPBE and CCSD(T) on a cluster and ωB97M-V on a cluster": {"on_each_member's_sign": {"agree": 7, "disagree": 0}, "on_each_pair's_order": {"agree": 20, "disagree": 0, "too_close_to_tell": 1}}, "all methods": {"on_each_member's_sign": {"agree": 7, "disagree": 0}, "on_each_pair's_order": {"agree": 17, "disagree": 2, "too_close_to_tell": 2}}, "HSE06-D3(BJ) against r²SCAN+rVV10": {"on_each_member's_sign": {"agree": 7, "disagree": 0}, "on_each_pair's_order": {"agree": 20, "disagree": 0, "too_close_to_tell": 1}, "mean_difference": 0.00857, "mean_absolute_difference_as_percent_of_the_mean_size": 1.2, "mean_absolute_difference_in_changes_between_members_as_percent_of_their_mean_size": 10.2}, "rev-vdW-DF2 against r²SCAN+rVV10": {"on_each_member's_sign": {"agree": 7, "disagree": 0}, "on_each_pair's_order": {"agree": 21, "disagree": 0}, "mean_difference": -0.149, "mean_absolute_difference_as_percent_of_the_mean_size": 5.6, "mean_absolute_difference_in_changes_between_members_as_percent_of_their_mean_size": 16.0}, "RPBE against r²SCAN+rVV10": {"on_each_member's_sign": {"agree": 7, "disagree": 0}, "on_each_pair's_order": {"agree": 17, "disagree": 2, "too_close_to_tell": 2}, "mean_difference": -0.0486, "mean_absolute_difference_as_percent_of_the_mean_size": 3.3, "mean_absolute_difference_in_changes_between_members_as_percent_of_their_mean_size": 25.5}, "CCSD(T) on a cluster against r²SCAN+rVV10": {"on_each_member's_sign": {"agree": 4, "disagree": 0}, "on_each_pair's_order": {"agree": 6, "disagree": 0}, "mean_difference": 0.33, "mean_absolute_difference_as_percent_of_the_mean_size": 11.8, "mean_absolute_difference_in_changes_between_members_as_percent_of_their_mean_size": 16.7}, "ωB97M-V on a cluster against r²SCAN+rVV10": {"on_each_member's_sign": {"agree": 4, "disagree": 0}, "on_each_pair's_order": {"agree": 6, "disagree": 0}, "mean_difference": 0.257, "mean_absolute_difference_as_percent_of_the_mean_size": 9.1, "mean_absolute_difference_in_changes_between_members_as_percent_of_their_mean_size": 42.7}}}, {"quantity": "the largest rise on the whole way from the reactants to the products, any desorption included, in eV", "methods_and_checks": [{"for": ["AsH₂* + H* → AsH* + H₂(g), at two neighbouring rebonded atoms at a step's foot (Si–AsH₂ and Si–H)", "PH₂* + H* → PH* + H₂(g), at two neighbouring rebonded atoms at a step's foot (Si–PH₂ and Si–H)", "SiCl₃* + H* → SiCl₂* + HCl(g), at two neighbouring rebonded atoms at a step's foot (Si–SiCl₃ and Si–H)"], "about": "Plane-wave PAW DFT on slabs in the DFT code, with no zero-point terms. A learned potential proposed the structures, r²SCAN+rVV10 converged them, and any other method is a single point on those. This sort of step hasn't been checked against measurements. Where 17 of our saddles' energies from the gas were set against experiments, mostly for small molecules on silicon and metals, r²SCAN+rVV10 was off by 0.38 eV on average (70% of their mean size), and too low in 16. On the same structures the error was 0.30 eV (55%) in rev-vdW-DF2, 0.28 eV (51%) in RPBE. RPBE has no dispersion term, so can put a state that dispersion binds, as it does a large adsorbed molecule, far too high. The methods' agreement is therefore also counted without it."}, {"for": ["BH₂* + H* → BH* + H₂(g), at two neighbouring rebonded atoms at a step's foot (Si–BH₂ and Si–H)", "GeH₃* + H* → GeH₂* + H₂(g), at two neighbouring rebonded atoms at a step's foot (Si–GeH₃ and Si–H)", "SiH₂CH₃* + H* → SiH₂* + CH₄(g), at two neighbouring rebonded atoms at a step's foot (Si–SiH₂CH₃ and Si–H)", "SiH₂Cl* + H* → SiH₂* + HCl(g), at two neighbouring rebonded atoms at a step's foot (Si–SiH₂Cl and Si–H)", "SiH₃* + H* → SiH₂* + H₂(g), at two neighbouring rebonded atoms at a step's foot (Si–SiH₃ and Si–H)", "Si₂H₅* + H* → SiH₂* + SiH₄(g), at two neighbouring rebonded atoms at a step's foot (Si–Si₂H₅ and Si–H)"], "about": "Plane-wave PAW DFT on slabs in the DFT code, with no zero-point terms. A learned potential proposed the structures, r²SCAN+rVV10 converged them, and any other method is a single point on those. This sort of step hasn't been checked against measurements. Where 17 of our saddles' energies from the gas were set against experiments, mostly for small molecules on silicon and metals, r²SCAN+rVV10 was off by 0.38 eV on average (70% of their mean size), and too low in 16. On the same structures the error was 0.30 eV (55%) in rev-vdW-DF2, 0.28 eV (51%) in RPBE. RPBE has no dispersion term, so can put a state that dispersion binds, as it does a large adsorbed molecule, far too high. The methods' agreement is therefore also counted without it. A value “on a cluster” is a hybrid's on the slab, corrected to the named method on a cluster that is cut from it, and so isn't independent of that hybrid's."}], "members": [{"member": "AsH₂* + H* → AsH* + H₂(g), at two neighbouring rebonded atoms at a step's foot (Si–AsH₂ and Si–H)", "note": "Its own record lists a doubt.", "r²SCAN+rVV10": 2.09, "HSE06-D3(BJ)": 2.13, "rev-vdW-DF2": 1.98, "RPBE": 1.97}, {"member": "BH₂* + H* → BH* + H₂(g), at two neighbouring rebonded atoms at a step's foot (Si–BH₂ and Si–H)", "note": "No saddle was found, and the barrier is unknown."}, {"member": "GeH₃* + H* → GeH₂* + H₂(g), at two neighbouring rebonded atoms at a step's foot (Si–GeH₃ and Si–H)", "r²SCAN+rVV10": 2.75, "CCSD(T) on a cluster": 3.07, "HSE06-D3(BJ)": 2.77, "rev-vdW-DF2": 2.56, "RPBE": 2.64, "ωB97M-V on a cluster": 3.04}, {"member": "PH₂* + H* → PH* + H₂(g), at two neighbouring rebonded atoms at a step's foot (Si–PH₂ and Si–H)", "note": "Its own record lists a doubt. Its saddle is very loose, or another motion's.", "r²SCAN+rVV10": 2.39, "HSE06-D3(BJ)": 2.43, "rev-vdW-DF2": 2.31, "RPBE": 2.28}, {"member": "SiCl₃* + H* → SiCl₂* + HCl(g), at two neighbouring rebonded atoms at a step's foot (Si–SiCl₃ and Si–H)", "note": "No path was found."}, {"member": "SiH₂CH₃* + H* → SiH₂* + CH₄(g), at two neighbouring rebonded atoms at a step's foot (Si–SiH₂CH₃ and Si–H)", "note": "Its own record lists a doubt.", "r²SCAN+rVV10": 2.95, "HSE06-D3(BJ)": 2.89, "rev-vdW-DF2": 2.76, "RPBE": 2.9, "ωB97M-V on a cluster": 3.12}, {"member": "SiH₂Cl* + H* → SiH₂* + HCl(g), at two neighbouring rebonded atoms at a step's foot (Si–SiH₂Cl and Si–H)", "r²SCAN+rVV10": 2.84, "CCSD(T) on a cluster": 3.15, "HSE06-D3(BJ)": 2.86, "rev-vdW-DF2": 2.62, "RPBE": 2.97, "ωB97M-V": 3.12}, {"member": "SiH₃* + H* → SiH₂* + H₂(g), at two neighbouring rebonded atoms at a step's foot (Si–SiH₃ and Si–H)", "r²SCAN+rVV10": 3.01, "CCSD(T) on a cluster": 3.39, "HSE06-D3(BJ)": 3.03, "rev-vdW-DF2": 2.87, "RPBE": 2.92, "ωB97M-V on a cluster": 3.36}, {"member": "Si₂H₅* + H* → SiH₂* + SiH₄(g), at two neighbouring rebonded atoms at a step's foot (Si–Si₂H₅ and Si–H)", "r²SCAN+rVV10": 2.6, "CCSD(T) on a cluster": 2.91, "HSE06-D3(BJ)": 2.58, "rev-vdW-DF2": 2.49, "RPBE": 2.61, "ωB97M-V on a cluster": 2.82}], "agreement": {"margin": 0.03, "all methods but RPBE and CCSD(T) on a cluster and ωB97M-V on a cluster": {"on_each_member's_sign": {"agree": 7, "disagree": 0}, "on_each_pair's_order": {"agree": 20, "disagree": 0, "too_close_to_tell": 1}}, "all methods": {"on_each_member's_sign": {"agree": 7, "disagree": 0}, "on_each_pair's_order": {"agree": 17, "disagree": 2, "too_close_to_tell": 2}}, "HSE06-D3(BJ) against r²SCAN+rVV10": {"on_each_member's_sign": {"agree": 7, "disagree": 0}, "on_each_pair's_order": {"agree": 20, "disagree": 0, "too_close_to_tell": 1}, "mean_difference": 0.00857, "mean_absolute_difference_as_percent_of_the_mean_size": 1.2, "mean_absolute_difference_in_changes_between_members_as_percent_of_their_mean_size": 10.2}, "rev-vdW-DF2 against r²SCAN+rVV10": {"on_each_member's_sign": {"agree": 7, "disagree": 0}, "on_each_pair's_order": {"agree": 21, "disagree": 0}, "mean_difference": -0.149, "mean_absolute_difference_as_percent_of_the_mean_size": 5.6, "mean_absolute_difference_in_changes_between_members_as_percent_of_their_mean_size": 16.0}, "RPBE against r²SCAN+rVV10": {"on_each_member's_sign": {"agree": 7, "disagree": 0}, "on_each_pair's_order": {"agree": 17, "disagree": 2, "too_close_to_tell": 2}, "mean_difference": -0.0486, "mean_absolute_difference_as_percent_of_the_mean_size": 3.3, "mean_absolute_difference_in_changes_between_members_as_percent_of_their_mean_size": 25.5}, "CCSD(T) on a cluster against r²SCAN+rVV10": {"on_each_member's_sign": {"agree": 4, "disagree": 0}, "on_each_pair's_order": {"agree": 6, "disagree": 0}, "mean_difference": 0.33, "mean_absolute_difference_as_percent_of_the_mean_size": 11.8, "mean_absolute_difference_in_changes_between_members_as_percent_of_their_mean_size": 16.7}, "ωB97M-V on a cluster against r²SCAN+rVV10": {"on_each_member's_sign": {"agree": 4, "disagree": 0}, "on_each_pair's_order": {"agree": 6, "disagree": 0}, "mean_difference": 0.257, "mean_absolute_difference_as_percent_of_the_mean_size": 9.1, "mean_absolute_difference_in_changes_between_members_as_percent_of_their_mean_size": 42.7}}}, {"quantity": "the reaction energy, in eV"}]}